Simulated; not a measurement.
{"formula": "ZrNb2Co", "space_group": "P2_1/m", "property": "electric field gradients and quadrupole couplings", "method": {"name": "r²SCAN", "program": "dft", "known_error": "In our tests on 74 crystals, 83 quadrupole couplings of various elements lay typically 10% from the measured ones, and within 25% four times in five, though small ones can be far off."}, "notes": ["The gradients are for atoms at rest. Vzz is the tensor's principal value of largest size. A coupling is the size of eQVzz/h, for the isotope's tabulated quadrupole moment Q (Stone, IAEA, INDC(NDS)-0833, 2021).", "The remaining notes are on the crystal's structure and ground state.", "r²SCAN puts the magnetic metals Cr, Fe and Co too low in energy beside many of their compounds, so one that has been made can seem unstable, most of all where that element is among its competing phases."], "caution": "Some of these results are doubtful; see the notes after them.", "structure": {"cell": {"a": 3.144, "b": 8.676, "c": 5.34, "beta": 106.38}, "sites": [["Zr", "2e", 0.0821, 0.25, 0.1643], ["Nb", "4f", 0.3603, 0.0494, 0.7303], ["Co", "2e", 0.7889, 0.25, 0.5812]], "relaxed_in": "r²SCAN", "starting_structure": "a calculated one from the Alexandria database"}, "values": {"sites": {"Zr": {"Vzz_1e21_V_per_m2": -3.33, "asymmetry": 0.44, "isotope": "91Zr", "quadrupole_coupling_size_MHz": 14.2, "highest_NQR_line_MHz": 4.11}, "Nb": {"Vzz_1e21_V_per_m2": 1.28, "asymmetry": 0.48, "Vzz_axis": "at 32° to its shortest bond (to Co)", "isotope": "93Nb", "quadrupole_coupling_size_MHz": 9.91, "highest_NQR_line_MHz": 1.62}, "Co": {"Vzz_1e21_V_per_m2": 4.97, "asymmetry": 0.48, "isotope": "59Co", "quadrupole_coupling_size_MHz": 50.5, "highest_NQR_line_MHz": 10.6}}}, "ground_state": {"method": "r²SCAN", "program": "dft", "energy_above_hull_meV_per_atom": 144, "magnetic_order": "none"}, "notes_on_the_results": {"notes": ["By Löwdin's projections, Nb's d orbitals hold 4.36 electrons, and dxy + dx²−y² − (dxz + dyz)/2 − dz² is 0.00, with z along the axis of Vzz. These counts move charge from anions to cations, so they compare only between sites with like neighbours, and to about 0.03 electron. A positive imbalance makes Vzz more positive, but uneven p orbitals, which aren't counted, often outweigh it.", "At Zr and Co, a coarser mesh of k-points may change the gradient by up to a quarter, or by 0.04 × 10²¹ V/m² where it is small.", "The remaining notes are on the crystal's structure and ground state.", "The crystal's structure is within 0.1 Å of space group Cmcm."]}, "run_times": {"this_property": ["r²SCAN single point with electric field gradients, 2 runs (8 atoms): 25 s (1,350 k-points) and 50 s (2,808 k-points) on 16 vCPUs (AMD EPYC).", "r²SCAN single point (8 atoms, 616 k-points): 13 s on 16 vCPUs (AMD EPYC).", "Together these used 23 vCPU-minutes."]}}